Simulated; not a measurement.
{"formula": "ZnGaAsS", "space_group": "R3m", "property": "point defect", "of": {"defect": "Al on Zn's site"}, "method": {"name": "HSE06 supercell at one k-point, with the atoms held where r²SCAN left them after a search in PBEsol, and corrected for its size", "program": "VASP 6.6.1, with our DFT code for the band gap and the permittivities, and pydefect 0.10.1 for the correction"}, "notes": ["Charges from +1 to −1 were calculated, in a supercell of 48 atoms whose images lie 10.4 Å apart. There, at one mean-value k-point, away from Γ, VASP relaxed eleven defect structures with PBEsol, and then, with r²SCAN, the best at each charge that the defect held. A relaxation stops, often at its first step in the second functional, once it is predicted to gain under 4 meV more in the first or 8 meV in the second, and that gain is counted. One that runs out of steps may have up to 50 meV left. The size correction (after Kumagai and Oba) uses a static permittivity of 10.7 to 11.1 by axis.", "Only the nearest neighbours are listed, so longer bonds may be left out.", "A shallow level's depth isn't the hybrid's own, since the model takes its mass and permittivity from the study in r²SCAN.", "The remaining notes are on the crystal's structure and ground state.", "The gap in r²SCAN is typically 20 to 30% too narrow, by our tests."], "caution": "Some of these results are doubtful; see the notes after them.", "structure": {"cell": {"a": 3.922, "c": 19.163}, "sites": [["Zn", "3a", 0, 0, 0], ["Ga", "3a", 0, 0, 0.4974], ["As", "3a", 0, 0, 0.8732], ["S", "3a", 0, 0, 0.3748]], "relaxed_in": "r²SCAN", "starting_structure": "a calculated one, made by putting other elements into a structure from the Materials Project or the Crystallography Open Database and relaxing it with the learned potential PET-OMat"}, "values": {"host_band_gap_eV": 1.92, "stable_charges": [1, 0], "transition_levels": [{"charges": "+1/0", "above_valence_band_eV": 1.9, "below_conduction_band_eV": 0.02, "kind": "shallow donor"}]}, "ground_state": {"method": "r²SCAN", "program": "our DFT code", "energy_above_hull_meV_per_atom": 40, "magnetic_order": "none"}, "notes_on_the_results": {"notes": ["VASP then ran HSE06 on two of the defect's structures and on the perfect cell, with the atoms held. Those are the states that were stable in r²SCAN or might become so, and the hybrid hasn't tested any other charge. The valence-band top is the perfect cell's highest level, moved by r²SCAN's step from its k-point to the true top, and the gap of 1.9 eV is HSE06's by our DFT code.", "As the Fermi level rises through the gap, the defect's charge goes from +1 to 0. (+1/0) is shallow: no deeper state of its electron was found, and a hydrogen-like model with a calculated band mass of 0.15 free-electron masses binds it by roughly 0.016 eV. No negative state was found to be stable in the gap.", "Counting from the valence-band top, the study from r²SCAN's energies, in the same gap, has (+1/0) shallow, about 0.016 eV from the conduction-band bottom by a hydrogen-like model.", "At a charge of +1, it has 3 S at 2.32 Å and 1 As at 2.44 Å, where Zn had 3 S at 2.40 Å and 1 As at 2.43 Å.", "In HSE06 some of the charge is in a band at a charge of 0, so that state is left out.", "These further numbers aren't settled. A state at a charge of 0 isn't counted, since some of the charge is in a band. If it is counted, then by HSE06's own states, at +1 and 0, (+1/0) lies 0.52 eV inside the conduction band. The energy of so spread an electron depends on the cell. At its one k-point, the perfect crystal's lowest empty level lies 0.94 eV above the conduction-band bottom, and the electron gains up to 0.13 eV by exchange with itself."], "on_the_method": {"known_error": "Twenty donors' levels were 0.13 eV from measured ones on average, but the eight deeper than 0.1 eV were 0.3 off and the worst 1.2."}}, "run_times": {"this_property": ["Our DFT code, r²SCAN single point (4 atoms, 108 k-points): 7 s on 4 vCPUs (Intel Xeon).", "Our DFT code, HSE06 single point with band energies (4 atoms, 196 k-points, bands at 1 k-point): 32 s on 16 vCPUs (AMD EPYC).", "Our DFT code, r²SCAN single point with band energies (4 atoms, 256 k-points, bands at 4 k-points): 6 s on 4 vCPUs (AMD EPYC).", "Our DFT code, r²SCAN DFPT Γ-point phonons, permittivity and Born charges with their ground state (4 atoms, 256 k-points, 864-point k-mesh for the density and further k-points of its own for the field's response): 91 s on 4 vCPUs (AMD EPYC).", "pydefect, finite-size charge corrections, 14 runs: 2 to 3 s each on 4 vCPUs, summing to 33 s.", "Its runs, timed or not, include those on the perfect crystal, and the semilocal search for the defect's structures."]}}